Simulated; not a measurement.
{"formula": "Cs2FeTiS4", "space_group": "Fddd", "property": "effective masses", "method": {"name": "r²SCAN+rVV10 without spin–orbit coupling or phonons, as the bare bands' conductivity masses, averaged over each edge's carriers at 300 K", "program": "The DFT code and BoltzTraP2 26.3.1"}, "notes": ["A carrier's mass is the harmonic mean over directions.", "The distance to the next band is the least at one k-point, among the states within 0.1 eV of the edge.", "The moments are held in their order, which a real crystal may have lost at 300 K. Another order, even of nearly the same energy, can halve or double a heavy mass.", "Values are capped at 50 mₑ. A heavier mass is only rough, and the interpolation's noise can make it far too light.", "Coordinates of k are in the reciprocal axes of the conventional cell.", "The remaining notes are on the crystal's structure and ground state.", "r²SCAN's large moments can open a gap in a chalcogenide or pnictide of Fe, Co or Ni that is really a metal, as FeSe is, though a real gap may also be over twice as wide.", "r²SCAN+rVV10 can choose the wrong magnetic order, or give one to a crystal that really has none.", "r²SCAN puts the magnetic metals Cr, Fe and Co too low in energy beside many of their compounds, so this crystal's energy above the hull may be too high."], "caution": "Some of these results are doubtful; see the notes after them.", "values": {"electron_mass_mₑ": 8.6, "electron_masses_by_direction_mₑ": {"along a": 5.7, "along b": 5.8, "along c": "over 50"}, "electron_density_of_states_mass_mₑ": 5.9, "effective_density_of_conduction_states_at_300_K_per_cm3": 3.6e+20, "conduction_bottom_at": "zone-boundary point k = (0, 1, 1)", "distance_to_the_next_conduction_band_of_its_spin_eV": 0.16, "hole_mass_mₑ": 4.8, "hole_masses_by_direction_mₑ": {"along a": 1.7, "along b": 49, "along c": "over 50"}, "hole_density_of_states_mass_mₑ": 7.7, "effective_density_of_valence_states_at_300_K_per_cm3": 5.3e+20, "valence_top_at": "near k = (0.53, 0.01, 0.92)", "distance_to_the_next_valence_band_of_its_spin_eV": 0.5}, "structure": {"origin_choice": 2, "cell": {"a": 5.586, "b": 14.033, "c": 24.469}, "sites": [["Cs", "16g", 0.125, 0.125, 0.3005], ["Fe", "8a", 0.125, 0.125, 0.125], ["Ti", "8b", 0.125, 0.125, 0.625], ["S", "32h", 0.1226, 0.2815, 0.8239]], "relaxed_in": "r²SCAN+rVV10", "starting_structure": "a guess, made by putting other elements into another crystal's structure, and relaxing or resizing it with learned potentials"}, "ground_state": {"method": "r²SCAN+rVV10", "program": "dft", "energy_above_hull_meV_per_atom": 2, "magnetic_order": "antiferromagnetic"}, "notes_on_the_results": {"notes": ["Electrons, whose edge lies at the zone-boundary point k = (0, 1, 1): 5.70 mₑ along a, 5.83 along b and 4200 along c, with a harmonic mean of 8.64. Their density-of-states mass, with all bands and valleys, is 5.86 mₑ. At the edge's own wavevector, the next band of its spin lies 0.26 eV higher. Among the states within 0.1 eV of the edge, that vertical distance falls to about 0.16 eV.", "Holes, whose edge lies at a point near k = (0.53, 0.01, 0.92): 1.67 mₑ along a, 49.2 along b and 110 along c, with a harmonic mean of 4.77. Their density-of-states mass, with all bands and valleys, is 7.66 mₑ. At the edge's own wavevector, the next band of its spin lies 0.56 eV lower. Among the states within 0.1 eV of the edge, that vertical distance falls to about 0.50 eV.", "The gap of these bands, 0.46 eV, is well under HSE06's, 2.10, but HSE06 can overstate the gaps of such compounds, so either may be the nearer.", "The real crystal may be a metal, without these band edges."], "on_the_method": {"known_error": "We have no test on magnets or on bands as narrow as its electrons' and holes', whose masses depend strongly on the functional, and whose real carriers often hop as small polarons."}}, "run_times": {"this_property": ["r²SCAN+rVV10 single point with band energies, 5 runs (16 atoms, 80 k-points, spin-polarised): from 21 s (bands at 1 k-point) to 3.5 min (bands at 320 k-points) on 16 vCPUs (Intel Xeon), summing to 8.9 min.", "BoltzTraP2, band interpolation and Boltzmann transport (16 atoms, 6 bands, 145 irreducible k-points): 4 s on 4 vCPUs (AMD EPYC).", "Together these used 2.4 vCPU-hours."]}}